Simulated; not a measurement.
{"series": "exchange with a surface group, as the site's atoms change (reaction: Si₂H₆(g) + H* → Si₂H₅* + H₂(g); crystal: Ge; face: (001)-2×1; cover of the other sites: H)", "what_changes": "the site's atoms", "about": "These values are gathered from the members' own records, and the series may have further members that aren't given here. A pair of members is compared in the methods that have both. The methods disagree on it if two put it in opposite orders, each by more than any stated margin, and it's otherwise too close to tell if one is within that margin. Signs are counted likewise. A percentage is null where the mean size is within the margin. Agreement between methods doesn't show that they're right.", "quantities": [{"quantity": "the barrier from the lowest earlier minimum on the surface to the saddle, in eV", "methods_and_checks": ["Plane-wave PAW DFT on slabs in the DFT code, with no zero-point terms. A learned potential proposed the structures, r²SCAN+rVV10 converged them, and any other method is a single point on those. This sort of step hasn't been checked against measurements. Where 17 of our saddles' energies from the gas were set against experiments, mostly for small molecules on silicon and metals, r²SCAN+rVV10 was off by 0.38 eV on average (70% of their mean size), and too low in 16. On the same structures the error was 0.30 eV (55%) in rev-vdW-DF2, 0.28 eV (51%) in RPBE. RPBE has no dispersion term, so can put a state that dispersion binds, as it does a large adsorbed molecule, far too high. The methods' agreement is therefore also counted without it. A value “on a cluster” is a hybrid's on the slab, corrected to the named method on a cluster that is cut from it, and so isn't independent of that hybrid's."], "members": [{"member": "at a surface Ge atom", "r²SCAN+rVV10": 2.19, "CCSD(T) on a cluster": 2.41, "HSE06-D3(BJ)": 2.26, "rev-vdW-DF2": 2.09, "RPBE": 1.93, "ωB97M-V": 2.34}, {"member": "at a surface Sn atom next to Ge", "r²SCAN+rVV10": 2.17, "CCSD(T) on a cluster": 2.39, "HSE06-D3(BJ)": 2.24, "rev-vdW-DF2": 2.07, "RPBE": 1.94, "ωB97M-V": 2.32}], "agreement": {"margin": 0.03, "all methods but CCSD(T) on a cluster and RPBE": {"on_each_member's_sign": {"agree": 2, "disagree": 0}, "on_each_pair's_order": {"agree": 0, "disagree": 0, "too_close_to_tell": 1}}, "all methods": {"on_each_member's_sign": {"agree": 2, "disagree": 0}, "on_each_pair's_order": {"agree": 0, "disagree": 0, "too_close_to_tell": 1}}, "HSE06-D3(BJ) against r²SCAN+rVV10": {"on_each_member's_sign": {"agree": 2, "disagree": 0}, "on_each_pair's_order": {"agree": 0, "disagree": 0, "too_close_to_tell": 1}, "mean_difference": 0.07, "mean_absolute_difference_as_percent_of_the_mean_size": 3.2, "mean_absolute_difference_in_changes_between_members_as_percent_of_their_mean_size": null}, "rev-vdW-DF2 against r²SCAN+rVV10": {"on_each_member's_sign": {"agree": 2, "disagree": 0}, "on_each_pair's_order": {"agree": 0, "disagree": 0, "too_close_to_tell": 1}, "mean_difference": -0.1, "mean_absolute_difference_as_percent_of_the_mean_size": 4.6, "mean_absolute_difference_in_changes_between_members_as_percent_of_their_mean_size": null}, "ωB97M-V against r²SCAN+rVV10": {"on_each_member's_sign": {"agree": 2, "disagree": 0}, "on_each_pair's_order": {"agree": 0, "disagree": 0, "too_close_to_tell": 1}, "mean_difference": 0.15, "mean_absolute_difference_as_percent_of_the_mean_size": 6.9, "mean_absolute_difference_in_changes_between_members_as_percent_of_their_mean_size": null}, "CCSD(T) on a cluster against r²SCAN+rVV10": {"on_each_member's_sign": {"agree": 2, "disagree": 0}, "on_each_pair's_order": {"agree": 0, "disagree": 0, "too_close_to_tell": 1}, "mean_difference": 0.22, "mean_absolute_difference_as_percent_of_the_mean_size": 10.1, "mean_absolute_difference_in_changes_between_members_as_percent_of_their_mean_size": null}, "RPBE against r²SCAN+rVV10": {"on_each_member's_sign": {"agree": 2, "disagree": 0}, "on_each_pair's_order": {"agree": 0, "disagree": 0, "too_close_to_tell": 1}, "mean_difference": -0.245, "mean_absolute_difference_as_percent_of_the_mean_size": 11.2, "mean_absolute_difference_in_changes_between_members_as_percent_of_their_mean_size": null}}}, {"quantity": "the largest rise on the whole way from the reactants to the products, any desorption included, in eV", "methods_and_checks": ["Plane-wave PAW DFT on slabs in the DFT code, with no zero-point terms. A learned potential proposed the structures, r²SCAN+rVV10 converged them, and any other method is a single point on those. This sort of step hasn't been checked against measurements. Where 17 of our saddles' energies from the gas were set against experiments, mostly for small molecules on silicon and metals, r²SCAN+rVV10 was off by 0.38 eV on average (70% of their mean size), and too low in 16. On the same structures the error was 0.30 eV (55%) in rev-vdW-DF2, 0.28 eV (51%) in RPBE. RPBE has no dispersion term, so can put a state that dispersion binds, as it does a large adsorbed molecule, far too high. The methods' agreement is therefore also counted without it. A value “on a cluster” is a hybrid's on the slab, corrected to the named method on a cluster that is cut from it, and so isn't independent of that hybrid's."], "members": [{"member": "at a surface Ge atom", "r²SCAN+rVV10": 2.19, "CCSD(T) on a cluster": 2.41, "HSE06-D3(BJ)": 2.26, "rev-vdW-DF2": 2.09, "RPBE": 2.29, "ωB97M-V": 2.34}, {"member": "at a surface Sn atom next to Ge", "r²SCAN+rVV10": 2.17, "CCSD(T) on a cluster": 2.39, "HSE06-D3(BJ)": 2.24, "rev-vdW-DF2": 2.07, "RPBE": 2.28, "ωB97M-V": 2.32}], "agreement": {"margin": 0.03, "all methods but CCSD(T) on a cluster and RPBE": {"on_each_member's_sign": {"agree": 2, "disagree": 0}, "on_each_pair's_order": {"agree": 0, "disagree": 0, "too_close_to_tell": 1}}, "all methods": {"on_each_member's_sign": {"agree": 2, "disagree": 0}, "on_each_pair's_order": {"agree": 0, "disagree": 0, "too_close_to_tell": 1}}, "HSE06-D3(BJ) against r²SCAN+rVV10": {"on_each_member's_sign": {"agree": 2, "disagree": 0}, "on_each_pair's_order": {"agree": 0, "disagree": 0, "too_close_to_tell": 1}, "mean_difference": 0.07, "mean_absolute_difference_as_percent_of_the_mean_size": 3.2, "mean_absolute_difference_in_changes_between_members_as_percent_of_their_mean_size": null}, "rev-vdW-DF2 against r²SCAN+rVV10": {"on_each_member's_sign": {"agree": 2, "disagree": 0}, "on_each_pair's_order": {"agree": 0, "disagree": 0, "too_close_to_tell": 1}, "mean_difference": -0.1, "mean_absolute_difference_as_percent_of_the_mean_size": 4.6, "mean_absolute_difference_in_changes_between_members_as_percent_of_their_mean_size": null}, "ωB97M-V against r²SCAN+rVV10": {"on_each_member's_sign": {"agree": 2, "disagree": 0}, "on_each_pair's_order": {"agree": 0, "disagree": 0, "too_close_to_tell": 1}, "mean_difference": 0.15, "mean_absolute_difference_as_percent_of_the_mean_size": 6.9, "mean_absolute_difference_in_changes_between_members_as_percent_of_their_mean_size": null}, "CCSD(T) on a cluster against r²SCAN+rVV10": {"on_each_member's_sign": {"agree": 2, "disagree": 0}, "on_each_pair's_order": {"agree": 0, "disagree": 0, "too_close_to_tell": 1}, "mean_difference": 0.22, "mean_absolute_difference_as_percent_of_the_mean_size": 10.1, "mean_absolute_difference_in_changes_between_members_as_percent_of_their_mean_size": null}, "RPBE against r²SCAN+rVV10": {"on_each_member's_sign": {"agree": 2, "disagree": 0}, "on_each_pair's_order": {"agree": 0, "disagree": 0, "too_close_to_tell": 1}, "mean_difference": 0.105, "mean_absolute_difference_as_percent_of_the_mean_size": 4.8, "mean_absolute_difference_in_changes_between_members_as_percent_of_their_mean_size": null}}}, {"quantity": "the saddle's energy from the gas, in eV", "methods_and_checks": ["Plane-wave PAW DFT on slabs in the DFT code, with no zero-point terms. A learned potential proposed the structures, r²SCAN+rVV10 converged them, and any other method is a single point on those. This sort of step hasn't been checked against measurements. Where 17 of our saddles' energies from the gas were set against experiments, mostly for small molecules on silicon and metals, r²SCAN+rVV10 was off by 0.38 eV on average (70% of their mean size), and too low in 16. On the same structures the error was 0.30 eV (55%) in rev-vdW-DF2, 0.28 eV (51%) in RPBE. RPBE has no dispersion term, so can put a state that dispersion binds, as it does a large adsorbed molecule, far too high. The methods' agreement is therefore also counted without it. A value “on a cluster” is a hybrid's on the slab, corrected to the named method on a cluster that is cut from it, and so isn't independent of that hybrid's."], "members": [{"member": "at a surface Ge atom", "r²SCAN+rVV10": 1.82, "CCSD(T) on a cluster": 1.91, "HSE06-D3(BJ)": 1.7, "rev-vdW-DF2": 1.74, "RPBE": 2.29, "ωB97M-V": 1.84}, {"member": "at a surface Sn atom next to Ge", "r²SCAN+rVV10": 1.82, "CCSD(T) on a cluster": 1.93, "HSE06-D3(BJ)": 1.7, "rev-vdW-DF2": 1.74, "RPBE": 2.28, "ωB97M-V": 1.85}], "agreement": {"margin": 0.03, "all methods but CCSD(T) on a cluster and RPBE": {"on_each_member's_sign": {"agree": 2, "disagree": 0}, "on_each_pair's_order": {"agree": 0, "disagree": 0, "too_close_to_tell": 1}}, "all methods": {"on_each_member's_sign": {"agree": 2, "disagree": 0}, "on_each_pair's_order": {"agree": 0, "disagree": 0, "too_close_to_tell": 1}}, "HSE06-D3(BJ) against r²SCAN+rVV10": {"on_each_member's_sign": {"agree": 2, "disagree": 0}, "on_each_pair's_order": {"agree": 0, "disagree": 0, "too_close_to_tell": 1}, "mean_difference": -0.12, "mean_absolute_difference_as_percent_of_the_mean_size": 6.6, "mean_absolute_difference_in_changes_between_members_as_percent_of_their_mean_size": null}, "rev-vdW-DF2 against r²SCAN+rVV10": {"on_each_member's_sign": {"agree": 2, "disagree": 0}, "on_each_pair's_order": {"agree": 0, "disagree": 0, "too_close_to_tell": 1}, "mean_difference": -0.08, "mean_absolute_difference_as_percent_of_the_mean_size": 4.4, "mean_absolute_difference_in_changes_between_members_as_percent_of_their_mean_size": null}, "ωB97M-V against r²SCAN+rVV10": {"on_each_member's_sign": {"agree": 2, "disagree": 0}, "on_each_pair's_order": {"agree": 0, "disagree": 0, "too_close_to_tell": 1}, "mean_difference": 0.025, "mean_absolute_difference_as_percent_of_the_mean_size": 1.4, "mean_absolute_difference_in_changes_between_members_as_percent_of_their_mean_size": null}, "CCSD(T) on a cluster against r²SCAN+rVV10": {"on_each_member's_sign": {"agree": 2, "disagree": 0}, "on_each_pair's_order": {"agree": 0, "disagree": 0, "too_close_to_tell": 1}, "mean_difference": 0.1, "mean_absolute_difference_as_percent_of_the_mean_size": 5.5, "mean_absolute_difference_in_changes_between_members_as_percent_of_their_mean_size": null}, "RPBE against r²SCAN+rVV10": {"on_each_member's_sign": {"agree": 2, "disagree": 0}, "on_each_pair's_order": {"agree": 0, "disagree": 0, "too_close_to_tell": 1}, "mean_difference": 0.465, "mean_absolute_difference_as_percent_of_the_mean_size": 25.5, "mean_absolute_difference_in_changes_between_members_as_percent_of_their_mean_size": null}}}, {"quantity": "the adsorption energy, in eV", "methods_and_checks": ["Plane-wave PAW DFT on slabs in the DFT code, with no zero-point terms. A learned potential proposed the structures, r²SCAN+rVV10 converged them, and any other method is a single point on those. This sort of step hasn't been checked against measurements. Where 17 of our saddles' energies from the gas were set against experiments, mostly for small molecules on silicon and metals, r²SCAN+rVV10 was off by 0.38 eV on average (70% of their mean size), and too low in 16. On the same structures the error was 0.30 eV (55%) in rev-vdW-DF2, 0.28 eV (51%) in RPBE. RPBE has no dispersion term, so can put a state that dispersion binds, as it does a large adsorbed molecule, far too high. The methods' agreement is therefore also counted without it. A value “on a cluster” is a hybrid's on the slab, corrected to the named method on a cluster that is cut from it, and so isn't independent of that hybrid's."], "members": [{"member": "at a surface Ge atom", "r²SCAN+rVV10": -0.37, "CCSD(T) on a cluster": -0.49, "HSE06-D3(BJ)": -0.56, "rev-vdW-DF2": -0.34, "RPBE": 0.36, "ωB97M-V": -0.51}, {"member": "at a surface Sn atom next to Ge", "r²SCAN+rVV10": -0.35, "CCSD(T) on a cluster": -0.46, "HSE06-D3(BJ)": -0.53, "rev-vdW-DF2": -0.32, "RPBE": 0.34, "ωB97M-V": -0.47}], "agreement": {"margin": 0.03, "all methods but CCSD(T) on a cluster and RPBE": {"on_each_member's_sign": {"agree": 2, "disagree": 0}, "on_each_pair's_order": {"agree": 0, "disagree": 0, "too_close_to_tell": 1}}, "all methods": {"on_each_member's_sign": {"agree": 0, "disagree": 2}, "on_each_pair's_order": {"agree": 0, "disagree": 0, "too_close_to_tell": 1}}, "HSE06-D3(BJ) against r²SCAN+rVV10": {"on_each_member's_sign": {"agree": 2, "disagree": 0}, "on_each_pair's_order": {"agree": 0, "disagree": 0, "too_close_to_tell": 1}, "mean_difference": -0.185, "mean_absolute_difference_as_percent_of_the_mean_size": 51.4, "mean_absolute_difference_in_changes_between_members_as_percent_of_their_mean_size": null}, "rev-vdW-DF2 against r²SCAN+rVV10": {"on_each_member's_sign": {"agree": 2, "disagree": 0}, "on_each_pair's_order": {"agree": 0, "disagree": 0, "too_close_to_tell": 1}, "mean_difference": 0.03, "mean_absolute_difference_as_percent_of_the_mean_size": 8.3, "mean_absolute_difference_in_changes_between_members_as_percent_of_their_mean_size": null}, "ωB97M-V against r²SCAN+rVV10": {"on_each_member's_sign": {"agree": 2, "disagree": 0}, "on_each_pair's_order": {"agree": 0, "disagree": 0, "too_close_to_tell": 1}, "mean_difference": -0.13, "mean_absolute_difference_as_percent_of_the_mean_size": 36.1, "mean_absolute_difference_in_changes_between_members_as_percent_of_their_mean_size": null}, "CCSD(T) on a cluster against r²SCAN+rVV10": {"on_each_member's_sign": {"agree": 2, "disagree": 0}, "on_each_pair's_order": {"agree": 0, "disagree": 0, "too_close_to_tell": 1}, "mean_difference": -0.115, "mean_absolute_difference_as_percent_of_the_mean_size": 31.9, "mean_absolute_difference_in_changes_between_members_as_percent_of_their_mean_size": null}, "RPBE against r²SCAN+rVV10": {"on_each_member's_sign": {"agree": 0, "disagree": 2}, "on_each_pair's_order": {"agree": 0, "disagree": 0, "too_close_to_tell": 1}, "mean_difference": 0.71, "mean_absolute_difference_as_percent_of_the_mean_size": 197.2, "mean_absolute_difference_in_changes_between_members_as_percent_of_their_mean_size": null}}}, {"quantity": "the reaction energy, in eV", "methods_and_checks": ["Plane-wave PAW DFT on slabs in the DFT code, with no zero-point terms. A learned potential proposed the structures, r²SCAN+rVV10 converged them, and any other method is a single point on those. This sort of step hasn't been checked against measurements. Where 17 of our saddles' energies from the gas were set against experiments, mostly for small molecules on silicon and metals, r²SCAN+rVV10 was off by 0.38 eV on average (70% of their mean size), and too low in 16. On the same structures the error was 0.30 eV (55%) in rev-vdW-DF2, 0.28 eV (51%) in RPBE. RPBE has no dispersion term, so can put a state that dispersion binds, as it does a large adsorbed molecule, far too high. The methods' agreement is therefore also counted without it. A value “on a cluster” is a hybrid's on the slab, corrected to the named method on a cluster that is cut from it, and so isn't independent of that hybrid's."], "members": [{"member": "at a surface Ge atom", "r²SCAN+rVV10": -0.46, "CCSD(T) on a cluster": -0.5, "HSE06-D3(BJ)": -0.63, "rev-vdW-DF2": -0.49, "RPBE": 0.02, "ωB97M-V": -0.44}, {"member": "at a surface Sn atom next to Ge", "r²SCAN+rVV10": -0.54, "CCSD(T) on a cluster": -0.58, "HSE06-D3(BJ)": -0.71, "rev-vdW-DF2": -0.57, "RPBE": -0.11, "ωB97M-V": -0.52}], "agreement": {"margin": 0.03, "all methods but CCSD(T) on a cluster and RPBE": {"on_each_member's_sign": {"agree": 2, "disagree": 0}, "on_each_pair's_order": {"agree": 1, "disagree": 0}}, "all methods": {"on_each_member's_sign": {"agree": 1, "disagree": 0, "too_close_to_tell": 1}, "on_each_pair's_order": {"agree": 1, "disagree": 0}}, "HSE06-D3(BJ) against r²SCAN+rVV10": {"on_each_member's_sign": {"agree": 2, "disagree": 0}, "on_each_pair's_order": {"agree": 1, "disagree": 0}, "mean_difference": -0.17, "mean_absolute_difference_as_percent_of_the_mean_size": 34.0, "mean_absolute_difference_in_changes_between_members_as_percent_of_their_mean_size": 0.0}, "rev-vdW-DF2 against r²SCAN+rVV10": {"on_each_member's_sign": {"agree": 2, "disagree": 0}, "on_each_pair's_order": {"agree": 1, "disagree": 0}, "mean_difference": -0.03, "mean_absolute_difference_as_percent_of_the_mean_size": 6.0, "mean_absolute_difference_in_changes_between_members_as_percent_of_their_mean_size": 0.0}, "ωB97M-V against r²SCAN+rVV10": {"on_each_member's_sign": {"agree": 2, "disagree": 0}, "on_each_pair's_order": {"agree": 1, "disagree": 0}, "mean_difference": 0.02, "mean_absolute_difference_as_percent_of_the_mean_size": 4.0, "mean_absolute_difference_in_changes_between_members_as_percent_of_their_mean_size": 0.0}, "CCSD(T) on a cluster against r²SCAN+rVV10": {"on_each_member's_sign": {"agree": 2, "disagree": 0}, "on_each_pair's_order": {"agree": 1, "disagree": 0}, "mean_difference": -0.04, "mean_absolute_difference_as_percent_of_the_mean_size": 8.0, "mean_absolute_difference_in_changes_between_members_as_percent_of_their_mean_size": 0.0}, "RPBE against r²SCAN+rVV10": {"on_each_member's_sign": {"agree": 1, "disagree": 0, "too_close_to_tell": 1}, "on_each_pair's_order": {"agree": 1, "disagree": 0}, "mean_difference": 0.455, "mean_absolute_difference_as_percent_of_the_mean_size": 91.0, "mean_absolute_difference_in_changes_between_members_as_percent_of_their_mean_size": 62.5}}}]}